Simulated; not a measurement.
{"formula": "VMnB4", "space_group": "I-4m2", "property": "Bader charges", "method": {"name": "r²SCAN, with Bader's analysis of the density", "program": "our DFT code", "known_error": "In our tests on over 100 crystals, our DFT code's and VASP's mean charges of an element differed by 0.01 e in the median, and by about 0.3 e at most, in perchlorates, where our DFT code's match a calculation with all the electrons."}, "notes": ["Sites are numbered by element in the order of the structure's list, and are given only where an element's atoms differ by 0.05 e or more.", "A range is over the atoms of one site, which the magnetic order or its distortion makes unlike.", "A Bader charge is not an oxidation state: in a salt it's usually smaller, and in an alloy it also counts how the atoms share the space.", "Our own script averages the atoms' charges, and gives any maximum of the density on a bond between two like atoms of a non-metal or metalloid to those atoms.", "Electrons between the atoms, as in an electride, count as an atom's unless the density has a maximum there.", "The remaining notes are on the crystal's structure and ground state.", "r²SCAN can give a metal moments that are too large, or that the real one lacks, and can choose the wrong order."], "caution": "The crystal's structure or ground state is in some doubt; see the notes after the results.", "values": {"mean_charges_e": {"V": 1.31, "Mn": 1.02, "B": -0.58}, "charges_of_unlike_sites_e": {"B1": {"from": -0.61, "to": -0.55}, "B2": -0.59}, "mean_basin_volumes_Å3": {"V": 8.0, "Mn": 8.3, "B": 7.7}}, "structure": {"cell": {"a": 2.998, "c": 10.453}, "sites": [["V", "2a", 0, 0, 0], ["Mn", "2c", 0, 0.5, 0.25], ["B", "4e", 0, 0, 0.4174], ["B", "4f", 0, 0.5, 0.6665]], "relaxed_in": "r²SCAN", "starting_structure": "a calculated one from the Alexandria database"}, "ground_state": {"method": "r²SCAN", "program": "our DFT code", "energy_above_hull_meV_per_atom": 72, "magnetic_order": "antiferromagnetic"}, "notes_on_the_results": {"notes": ["The remaining notes are on the crystal's structure and ground state.", "Another structure of this formula, one from OQMD in space group P6/mmm, lies 48 meV per atom below the crystal.", "A non-collinear magnetic order, of which none was calculated, is likely to be lower.", "In its magnetic order, a distortion shifts atoms by up to 0.03 Å, which is averaged out in the structure that is given."]}, "run_times": {"this_property": ["Our DFT code, r²SCAN single point with Bader charges (12 atoms, 972 k-points, spin-polarised): 69 s on 16 vCPUs (Intel Xeon)."]}}